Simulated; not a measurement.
{"step": "MoOCl3* → MoCl3* + O*", "face": "Mo₅Si₃(110)", "about": "Part of a network of reactions for the thermal atomic layer deposition of Mo5Si3 on itself. The slab was cut from the crystal at rev-vdW-DF2's lattice (a = 9.661, c = 4.905 Å), and is 6.8 Å thick, with its lowest 39% of atoms held and Si outermost. In rev-vdW-DF2 it had the lowest surface energy of 18 endings of 3 low-index faces that aren't polar, each in its smallest cell, at chemical potentials midway between those of the film's equilibria with its two neighbouring solids. In rev-vdW-DF2's tests of this slab with Cl, CO and an adatom, a finer k-mesh than the energies' moved an energy of adsorption by up to 0.01 eV (0.7%), a wider cell (where the site was the same) by 0.010 eV (0.5%), and more held layers by 0.11 eV (5.8%), where the percentages are of those energies' mean size.", "method": "Plane-wave PAW DFT in our DFT code. rev-vdW-DF2 made the structures and vibrations, from starts that learned potentials proposed, and r²SCAN+rVV10, optB88-vdW and RPBE are single points on those structures. optB88-vdW is close kin to rev-vdW-DF2, so their agreement shows little, and RPBE has no dispersion, so it binds large fragments too weakly. A star marks what is adsorbed. Each fragment is alone in its cell on a clean face, where a film that grows is crowded and rough. Energies are electronic, with no zero-point energy unless they say so. The slab is Mo30Si24, with its lowest 21 atoms held, in a cell of 1.01 nm² by 22.5 Å, with a dipole correction. Its k-mesh is 2×2 shifted for structures and 3×3 for energies, which are extrapolated from a Gaussian smearing of 0.2 eV. Each energy had a search for lower electronic states. rev-vdW-DF2's also tested for a magnet, and the other methods have spin only where it found one. Wavenumbers are with the slab held still, so by the reduced mass the stretch of a bond to one of its atoms is too low, by up to about half where that atom is much the lighter. Reactants and products are each at their lowest found, and apart, from runs that aren't among those timed here. For a metal complex that any cycle doses, a whole silane, H2, O2, O3 and N2O, that is only among the forms in which it lands from the gas. Free molecules and solids were relaxed in rev-vdW-DF2 too, in cells and meshes of their own, and each method has one cutoff for them and the slab. Atoms count as bonded within 1.22 times the sum of their covalent radii plus 0.1 Å, and hollows of different stacking aren't told apart.", "search": "The learned potential PET-MAD began 18 scans and 40 guesses with the bonds half made, and refined the lowest, which it also tried at 24 other places. Another learned potential climbed from 32 copies of the lowest tops. A second search began from a low pose of MoOCl3* that DFT had relaxed, and DFT also tried pulling that apart. DFT tried 3 of the lowest paths, and a lower one may exist. Moves between sites and conformers are taken to be faster than the step. One calculator jumped between all these structures, which is the likely cause of any warning on its trajectory's energy.", "known_errors": ["Against 15 barriers of small molecules on Ru, Rh, Ir and NiAl, derived from measurements (three are those of functionals that match molecular beams, one of them RPBE), the mean absolute error was 0.41 eV (46% of the mean size) in rev-vdW-DF2, 0.50 (55%) in r²SCAN+rVV10, 0.35 (39%) in optB88-vdW and 0.16 (18%) in RPBE. On average rev-vdW-DF2 put the 7 from the gas 0.56 eV (77%) too low, the 5 splittings on the surface 0.29 eV (31%) too low and the 3 recombinations 0.28 eV (22%) too high. In rev-vdW-DF2, 29 differences between them of over 0.2 eV (0.87 on average) were 58% off, and 86% had the right sign. So rev-vdW-DF2 missed our pass mark (0.2 eV and 25%, with differences under 50% off and 85% right in sign). RPBE met it. Trends between faces are barely tested. No measured case had a halogen, a precursor or a large ligand, or was on Mo or a silicide.", "In all 26 whole reactions that were checked against tabulated enthalpies (of metal halides, carbonyls and RuO₄), all four methods put the way from the gaseous precursor to the film too far uphill, by a mean 1.6 to 1.9 eV a molecule (47% to 57% of the mean size). Their spread doesn't show this error, and how it's shared among the steps is unknown.", "A random 162 steps were searched again on PET-MAD alone, about three times as hard and from another seed. In rev-vdW-DF2 its top was over 0.1 eV lower (about 14% of a typical barrier) in 24, and that much higher in 11. Only 10 of the lower ones were converged saddles that lead to the products, and those were at most 0.5 eV lower.", "As a test of the program alone, VASP made r²SCAN+rVV10 single points on the same structures for 1099 steps of smaller fragments without spin. Its barriers differed from our DFT code's by a mean 0.004 eV (0.6% of their mean size), and by at most 0.03."], "outcome": "The top is a saddle that was converged on DFT's forces, with a negative curvature along its mode. DFT relaxations from its two sides gave the structures before and after it. Those could stop at 0.05 eV/Å, so either may be a shelf and no true minimum.", "top_above_the_reactants_eV": {"r²SCAN+rVV10": 0.67, "optB88-vdW": 0.71, "RPBE": 0.71}, "top_above_the_free_molecule_eV": {"r²SCAN+rVV10": -2.91, "optB88-vdW": -2.63, "RPBE": -0.92, "signs": "agree"}, "reaction_energy_eV": {"rev-vdW-DF2": -1.18, "r²SCAN+rVV10": -1.26, "optB88-vdW": -1.19, "RPBE": -1.12, "range": "0.14 eV, 12% of their mean size (0.08 eV without RPBE)", "signs": "agree"}, "rates": {"about": "By transition-state theory, at kT/h over the highest in free energy of the top and the two sides, with no tunnelling, diffusion or count of equivalent paths. Where two fragments meet, a constant is per site, and is to be multiplied by both coverages. The adsorbate's atoms vibrate harmonically on a rigid slab, with imaginary modes and those under 50 cm⁻¹ raised to that, which understates the entropy of what is loosely bound.", "°C": [200, 300, 400], "forward": {"rev-vdW-DF2_zero_point_change_to_the_top_eV": -0.03, "rev-vdW-DF2_prefactor_over_the_top_at_300_°C_per_s": "4.8e+12", "log10_rate_constant_per_s": {"rev-vdW-DF2": [5.5, 6.8, 7.7], "r²SCAN+rVV10": [5.8, 7.0, 7.9], "optB88-vdW": [5.4, 6.7, 7.6], "RPBE": [5.3, 6.6, 7.6], "range": [0.5, 0.4, 0.3], "range_without_RPBE": [0.4, 0.3, 0.3]}}, "backward": {"rev-vdW-DF2_zero_point_change_to_the_top_eV": -0.02, "rev-vdW-DF2_prefactor_over_the_top_at_300_°C_per_s": "5.3e+12", "log10_rate_constant_per_s": {"rev-vdW-DF2": [-7.1, -3.6, -1.1], "r²SCAN+rVV10": [-7.7, -4.1, -1.6], "optB88-vdW": [-7.3, -3.7, -1.3], "RPBE": [-6.6, -3.2, -0.8], "range": [1.1, 0.9, 0.8], "range_without_RPBE": [0.6, 0.5, 0.5]}}, "from_the_gas": {"about": "Of an ideal gas that is trapped at every collision, and then either leaves or takes this step, on 15 sites a nm².", "collisions_per_site_and_s_at_10_Pa": [5500.0, 5000.0, 4600.0], "log10_chance_per_collision": {"rev-vdW-DF2": [0.0, 0.0, 0.0], "r²SCAN+rVV10": [0.0, 0.0, 0.0], "optB88-vdW": [0.0, 0.0, 0.0], "RPBE": [0.0, -0.1, -0.6], "range": [0.0, 0.1, 0.6], "range_without_RPBE": [0.0, 0.0, 0.0]}}}, "in_rev-vdW-DF2": {"apart": {"MoOCl3*": "Mo to 3 Mo and 3 Si; Cl to 2 Mo (×2); O to 1 Si", "MoCl3*": "Mo to 3 Mo and 3 Si; Cl to 2 Mo (×2)", "O*": "O to 2 Mo and 1 Si"}, "along_the_path": {"before": {"eV_against_the_top_on_the_structures_mesh": -0.03, "parting_Mo1–O5_Å": 2.16, "bonded": "Mo to 3 Mo and 3 Si; Cl to 2 Mo (×2); O to 2 Si"}, "top": {"eV_against_the_top_on_the_structures_mesh": 0.0, "parting_Mo1–O5_Å": 2.36, "bonded": "Mo to 3 Mo and 3 Si; Cl to 2 Mo (×2); O to 2 Si"}, "after": {"eV_against_the_top_on_the_structures_mesh": -0.94, "parting_Mo1–O5_Å": 3.18, "bonded": "Mo to 3 Mo and 3 Si; Cl to 2 Mo (×2); O to 1 Mo and 2 Si"}}, "at_the_top": {"bonds_to_the_slab_Å": {"Mo1–Si(s)": [2.43, 2.46, 2.67], "Mo1–Mo(s)": [2.77, 3.03, 3.05], "Cl2–Mo(s)": [2.46, 2.5], "Cl3–Mo(s)": [2.46, 2.52], "O5–Si(s)": [1.73, 1.82]}, "own_bonds_Å": {"Mo1–Cl3": 2.58, "Mo1–Cl4": 2.33, "Mo1–O5": 2.36}, "bader_charge_e": -2.24, "bader_charges_e": {"Mo1": 0.81, "Cl2": -0.53, "Cl3": -0.51, "Cl4": -0.51, "O5": -1.49}, "work_function_eV": {"clean": 4.92, "with_it": 5.5}, "d_band_centre_of_the_bonded_atoms_when_clean_eV": -0.34, "largest_move_of_a_slab_atom_Å": 0.23, "wavenumbers_cm-1": "103i 59 85 107 122 143 170 177 189 206 265 268 333 357 572", "structure_Å": "Mo1 0.00 0.00 0.82; Cl2 -2.91 0.63 1.23; Cl3 0.46 -2.50 1.22; Cl4 0.01 -0.01 3.15; O5 1.34 1.90 1.23; Mo(s) 0.59 0.89 -2.01; Si(s) -1.17 -0.95 -1.08; Mo(s) 1.56 -1.62 -0.80; Mo(s) -1.97 1.66 -0.80; Si(s) 2.19 0.82 0.04; Si(s) 0.32 2.51 -0.02; Mo(s) -3.84 -0.24 -0.93; Mo(s) -0.22 -3.60 -0.93"}}, "doubts": ["Some of these results are doubtful; see the notes after them."], "notes_on_the_results": {"doubts": ["MoOCl3* is 0.71 eV higher in rev-vdW-DF2 in the lowest pose found with no bond past the usual limit."]}, "run_times": ["a search for a fragment's poses with the learned potential PET-MAD (59 atoms): 1,512 s on 16 vCPUs (Intel Xeon).", "a search for a step's saddles with the learned potential PET-MAD, 2 runs (59 atoms): 1,376 to 2,188 s each on 16 vCPUs (AMD EPYC, Intel Xeon).", "rev-vdW-DF2 search for a saddle and its ends in our DFT code, with the learned potential PET-MAD choosing the steps, 4 runs (59 atoms): 282 to 2,952 s each on 16 vCPUs (AMD EPYC, Intel Xeon).", "rev-vdW-DF2 relaxation of a slab in our DFT code (54 atoms): 20 s on 16 vCPUs (AMD EPYC).", "rev-vdW-DF2 single point on a slab in our DFT code, with a search for lower electronic states, 3 runs (54 to 59 atoms): 14 to 427 s each on 16 vCPUs (AMD EPYC, Intel Xeon).", "r²SCAN+rVV10 single point on a slab in our DFT code, with a search for lower electronic states, 2 runs (54 to 59 atoms): 105 to 112 s each on 16 vCPUs (Intel Xeon).", "optB88-vdW single point on a slab in our DFT code, with a search for lower electronic states, 2 runs (54 to 59 atoms): 19 to 47 s each on 16 vCPUs (AMD EPYC, Intel Xeon).", "RPBE single point on a slab in our DFT code, with a search for lower electronic states, 2 runs (54 to 59 atoms): 16 to 23 s each on 16 vCPUs (AMD EPYC).", "searches for saddles and their ends with a learned potential, and not DFT (59 atoms): 28 s on one shared H100.", "rev-vdW-DF2 force constants of an adsorbate by finite differences in our DFT code (59 atoms): 604 s on 16 vCPUs (Intel Xeon)."]}